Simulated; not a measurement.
{"formula": "Hf3ZrAl8", "space_group": "P3m1", "property": "relaxed structure and formation energy", "method": {"name": "r²SCAN", "program": "our DFT code", "known_error": "On alloys and other crystals with few anions or none in our tests, it missed measured formation enthalpies by 0.05 eV per atom and volumes by 1.5% on average. Its competing phases and elements may have used any of our builds. Put on one zero, their energies agreed within 0.13 meV per atom in nine of ten, but about one magnetic run in fifty ended in another state."}, "notes": ["A learned potential took the relaxation's first steps, and DFT finished it. No distortion of lower symmetry was looked for, except any that an order of spins or orbitals brings, so the crystal may be unstable against one.", "The values with spin–orbit coupling rest on a further run, with no atom moved. All the others leave it out.", "The hull is built from a list of measured and predicted phases of these elements, in the same method. Most of those were relaxed by a learned potential and then loosely by DFT, which in a few left the potential's cell as it was.", "In our tests the cohesive energies of 22 transition metals missed by 0.4 eV per atom on average, and a compound carries its elements' errors in proportion.", "The states at the Fermi level are averaged over about 0.1 eV.", "A label such as Hf1 counts that element's sites, in the structure's order.", "The formation energy is relative to hcp Hf, ω-Zr (lower in r²SCAN than its usual form) and fcc Al.", "Our list of phases has no other structure of this formula, so none was compared."], "values": {"formation_energy_eV_per_atom": -0.535, "energy_above_hull_meV_per_atom": 1, "cohesive_energy_eV_per_atom": 4.99, "band_gap_eV": 0.0, "states_at_fermi_level_per_eV_per_atom": 0.27, "unenhanced_sommerfeld_coefficient_mJ_per_K2_per_mol_of_atoms": 0.63, "density_g_per_cm3": 6.78, "volume_Å3_per_atom": 17.21, "magnetic_order": "none", "formation_energy_with_spin_orbit_eV_per_atom": -0.536, "band_gap_with_spin_orbit_eV": 0.0, "states_at_fermi_level_with_spin_orbit_per_eV_per_atom": 0.26, "dimensions_of_bonding": 3, "is_polar": true, "nearest_neighbours_Å": {"Al–Al": 2.56, "Hf–Al": 3.07, "Zr–Al": 3.08}, "neighbours": {"Hf1": "12 Al (9 at 3.08 and 3 at 3.11 Å), 1 Hf at 3.21 Å and 3 Zr at 3.23 Å", "Hf2": "12 Al (6 at 3.07, 3 at 3.08 and 3 at 3.09 Å) and 4 Hf (1 at 3.21 and 3 at 3.22 Å)", "Hf3": "12 Al (9 at 3.08 and 3 at 3.09 Å), 3 Hf at 3.22 Å and 1 Zr at 3.23 Å", "Zr": "12 Al (9 at 3.08 and 3 at 3.10 Å) and 4 Hf at 3.23 Å", "Al1": "6 Al at 2.66 Å and 6 Hf at 3.08 Å [icosahedron]", "Al2": "6 Al at 2.67 Å, 3 Zr at 3.08 Å and 3 Hf at 3.08 Å [icosahedron]", "Al3": "6 Al at 2.56 to 2.69 Å, 5 Hf (2 at 3.07, 2 at 3.08 and 1 at 3.09 Å) and 1 Zr at 3.10 Å [icosahedron]", "Al4": "6 Al at 2.56 to 2.69 Å, 4 Hf (2 at 3.08, 1 at 3.09 and 1 at 3.11 Å) and 2 Zr at 3.08 Å [icosahedron]"}, "lowest_mixture_of_other_formulas": [{"formula": "HfAl2", "space_group": "P6_3/mmc", "share_of_atoms": 0.75, "formation_energy_eV_per_atom": -0.512, "structure_is_from": "the Materials Project"}, {"formula": "ZrAl2", "space_group": "P6_3/mmc", "share_of_atoms": 0.25, "formation_energy_eV_per_atom": -0.607, "structure_is_from": "the Materials Project"}], "energy_above_that_mixture_meV_per_atom": 1}, "structure": {"cell": {"a": 5.245, "c": 8.668}, "sites": [["Hf", "1a", 0, 0, 0], ["Hf", "1a", 0, 0, 0.3707], ["Hf", "1b", "1/3", "2/3", 0.4982], ["Zr", "1b", "1/3", "2/3", 0.8709], ["Al", "1c", "2/3", "1/3", 0.4348], ["Al", "1c", "2/3", "1/3", 0.9354], ["Al", "3d", 0.4958, 0.5042, 0.1856], ["Al", "3d", 0.8375, 0.1625, 0.6842]], "relaxed_in": "r²SCAN", "before_relaxation": {"source": "a calculated one from the Alexandria database", "space_group": "P3m1", "cell": {"a": 5.264, "c": 8.718}, "sites": [["Hf", "1a", 0, 0, 0], ["Hf", "1a", 0, 0, 0.3684], ["Hf", "1b", "1/3", "2/3", 0.498], ["Zr", "1b", "1/3", "2/3", 0.8686], ["Al", "1c", "2/3", "1/3", 0.4337], ["Al", "1c", "2/3", "1/3", 0.9341], ["Al", "3d", 0.4958, 0.5042, 0.1842], ["Al", "3d", 0.8375, 0.1625, 0.6831]]}}, "repeats": [{"of": "relaxation and ground state", "report": ["VASP relaxed Hf₃ZrAl₈ again in r²SCAN, from our DFT code's structure but with its own starting spins, with VASP's own PAW files and energies of the elements. Our DFT code's values are in brackets.", "It has space group P3m1, with a = 5.241 Å (5.245 Å), c = 8.656 Å (8.668 Å), and no atom shifted by more than 0.001 Å within the cell.", "Formation energy: −0.538 eV per atom (−0.535).", "Volume: 17.16 Å³ per atom (17.21).", "Gap: 0.00 eV (0.00)."], "run_times": {"this_calculation": ["The learned potential PET-OMat, finite-difference Hessian to precondition DFT's relaxation, 2 runs (12 atoms): 9 to 11 s each on 4 vCPUs (AMD EPYC)."]}}], "notes_on_the_results": {"notes": ["The relaxed crystal is itself among the listed phases, one from Alexandria.", "No lower state came from starting with parallel or opposed spins."]}, "run_times": {"relaxation_and_ground_state": ["The learned potential PET-MAD, first guess at the structure, which DFT may not use (12 atoms): 14 s on 4 vCPUs (AMD EPYC).", "Our DFT code, r²SCAN single point, 7 runs (12 atoms): from 10 s (196 k-points, light settings) to 26 s (196 k-points, spin-polarised, light settings) on 4 vCPUs (AMD EPYC), summing to 2.3 min.", "Our DFT code, r²SCAN single point, 3 runs (24 atoms, spin-polarised, light settings): from 14 s (98 k-points) to 26 s (96 k-points) on 16 vCPUs (AMD EPYC), summing to 64 s.", "Our DFT code, r²SCAN relaxation (12 atoms, 240 k-points, 5 steps): 9 s on 16 vCPUs (AMD EPYC).", "Our DFT code, r²SCAN single point with band energies (12 atoms, 288 k-points, bands at 173 k-points): 14 s on 16 vCPUs (AMD EPYC).", "Our DFT code, r²SCAN single point with density of states (12 atoms, 144 k-points, 1,152-point k-mesh for the density of states): 9 s on 16 vCPUs (AMD EPYC).", "Our DFT code, r²SCAN+SOC single point with density of states (12 atoms, 144 k-points, 1,152-point k-mesh for the density of states): 50 s on 16 vCPUs (AMD EPYC).", "Together these used 49 vCPU-minutes."]}}